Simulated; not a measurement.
{"formula": "Sr2Pt(OH)8", "space_group": "P2_1/c", "property": "effective masses", "method": {"name": "r²SCAN without spin–orbit coupling or phonons, as the bare bands' conductivity masses, averaged over each edge's carriers at 300 K", "program": "The DFT code and BoltzTraP2 26.3.1"}, "notes": ["A carrier's mass is the harmonic mean over directions.", "The distance to the next band is the least at one k-point, among the states within 0.1 eV of the edge.", "Spin–orbit coupling on its heavy atoms can change the masses markedly.", "Values are capped at 50 mₑ. A heavier mass is only rough, and the interpolation's noise can make it far too light.", "Coordinates of k are in the reciprocal axes of the conventional cell.", "The remaining notes are on the crystal's structure and ground state.", "In our tests on compounds of Rh, Ir, Pd, Pt or Au with oxygen or a halogen, the gap in r²SCAN was typically 30 to 50% narrower than HSE06's, which may itself be too wide."], "caution": "Some of these results are doubtful; see the notes after them.", "values": {"electron_mass_mₑ": 2.7, "electron_masses_by_direction_mₑ": {"at 10° from a": 1.2, "at 10° from the normal to the ab plane": 5.3, "along b": 16}, "electron_density_of_states_mass_mₑ": 6.1, "effective_density_of_conduction_states_at_300_K_per_cm3": 3.7e+20, "conduction_bottom_at": "near k = (0.48, 0.02, −0.43)", "distance_to_the_next_conduction_band_eV": 0.0, "hole_mass_mₑ": 11, "hole_masses_by_direction_mₑ": {"along a": 4.0, "along b": 37, "normal to the ab plane": "over 50"}, "hole_density_of_states_mass_mₑ": 13, "effective_density_of_valence_states_at_300_K_per_cm3": 1.1e+21, "valence_top_at": "zone-boundary point k = (0.5, 0, 0)", "distance_to_the_next_valence_band_eV": 0.0}, "structure": {"cell": {"a": 5.973, "b": 11.013, "c": 5.987, "beta": 113.07}, "sites": [["Sr", "4e", 0.2726, 0.1277, 0.6049], ["Pt", "2a", 0, 0, 0], ["O", "4e", 0.0173, 0.1691, 0.8747], ["O", "4e", 0.118, 0.5616, 0.2478], ["O", "4e", 0.3471, 0.0263, 0.2354], ["O", "4e", 0.4423, 0.7298, 0.4725], ["H", "4e", 0.1471, 0.6924, 0.734], ["H", "4e", 0.2398, 0.6253, 0.3354], ["H", "4e", 0.3643, 0.7396, 0.0751], ["H", "4e", 0.4106, 0.0872, 0.1586]], "relaxed_in": "r²SCAN", "starting_structure": "a calculated one from the Materials Project"}, "ground_state": {"method": "r²SCAN", "program": "dft", "energy_above_hull_meV_per_atom": 0, "magnetic_order": "none"}, "notes_on_the_results": {"notes": ["Holes, whose edge lies at the zone-boundary point k = (0.5, 0, 0): 4.05 mₑ along a, 36.9 along b and 100 normal to the ab plane, with a harmonic mean of 10.6. Their density-of-states mass, with all bands and valleys, is 12.6 mₑ. At the edge's own wavevector, the next band lies 0.06 eV lower. Among the states within 0.1 eV of the edge, that vertical distance falls to zero."], "on_the_method": {"known_error": "We have no test on bands as narrow as its holes', whose masses depend strongly on the functional, and whose real carriers often hop as small polarons."}}, "run_times": {"this_property": ["r²SCAN single point with band energies, 5 runs (38 atoms, 24 k-points): from 13 s (bands at 58 k-points) to 50 s (bands at 320 k-points) on 16 vCPUs (AMD EPYC), summing to 3.0 min.", "r²SCAN single point with band energies (38 atoms, 24 k-points, bands at 1 k-point): 14 s on 4 vCPUs (AMD EPYC).", "BoltzTraP2, band interpolation and Boltzmann transport (38 atoms, 8 bands, 547 irreducible k-points): 8 s on 4 vCPUs (Intel Xeon).", "Together these used 50 vCPU-minutes."]}}